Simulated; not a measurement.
{"formula": "Ba2MgV2Si4O14", "space_group": "P1", "property": "refractive index and optical absorption", "method": {"name": "r²SCAN+U by independent particles, moved to HSE06's gap, without excitons, local fields, phonons or spin–orbit coupling", "program": "dft", "known_error": "We have no test on magnets, and in our tests on 54 other crystals with direct gaps over 1.2 eV, it missed the refractive index measured below the gap by 3% on average."}, "notes": ["The onsets share the error of HSE06's gap. In our tests on seven magnetic oxides of Ti or V, HSE06's gap was 0.9 to 2.2 eV wider than the measured one.", "Coordinates of k are in the reciprocal axes of the conventional cell.", "The remaining notes are on the crystal's structure and ground state.", "In our tests on oxides, the gap in r²SCAN with a U missed measured ones by 0.5 eV on average, and was about as often too wide as too narrow.", "r²SCAN+U can choose the wrong magnetic order, or give one to a crystal that really has none."], "caution": "Some of these results are doubtful; see the notes after them.", "structure": {"cell": {"a": 5.526, "b": 7.327, "c": 8.016, "alpha": 89.24, "beta": 72.29, "gamma": 85.65}, "sites": [["Ba", "1a", 0, 0, 0], ["Ba", "1a", 0.4011, 0.4888, 0.1692], ["Mg", "1a", 0.0386, 0.3877, 0.725], ["V", "1a", 0.2663, 0.7102, 0.6472], ["V", "1a", 0.3293, 0.9954, 0.3421], ["Si", "1a", 0.5916, 0.2108, 0.7772], ["Si", "1a", 0.6669, 0.7712, 0.7586], ["Si", "1a", 0.8156, 0.7163, 0.3417], ["Si", "1a", 0.8219, 0.2767, 0.3688], ["O", "1a", 0.0861, 0.8015, 0.2742], ["O", "1a", 0.108, 0.1866, 0.2718], ["O", "1a", 0.2163, 0.9448, 0.573], ["O", "1a", 0.2591, 0.5089, 0.5241], ["O", "1a", 0.2938, 0.2633, 0.8259], ["O", "1a", 0.3874, 0.7025, 0.8564], ["O", "1a", 0.6125, 0.1809, 0.3063], ["O", "1a", 0.6171, 0.8041, 0.244], ["O", "1a", 0.6488, 0.9889, 0.8009], ["O", "1a", 0.6786, 0.741, 0.5531], ["O", "1a", 0.737, 0.2958, 0.9008], ["O", "1a", 0.7708, 0.2753, 0.582], ["O", "1a", 0.8416, 0.493, 0.3013], ["O", "1a", 0.9028, 0.6683, 0.8062]], "relaxed_in": "r²SCAN+U (U = 1 eV on V)", "starting_structure": "a calculated one from the Alexandria database"}, "values": {"refractive_index_at_long_wavelengths": 1.76, "electronic_permittivity": 3.09, "refractive_index_at_589_nm": 1.83, "refractive_index_at_589_nm_by_polarisation": {"nearly perpendicular to the bc plane": 1.72, "at 44° from b": 1.76, "at 46° from c": 2.01}, "birefringence_at_long_wavelengths": 0.142, "birefringence_at_589_nm": 0.291, "abbe_number": null, "onset_of_direct_absorption_at_1_per_μm_eV": 2.55, "onset_above_band_gap_eV": 0.02, "onset_of_direct_absorption_at_10_per_μm_eV": 2.55, "direct_absorption_at_589_nm_per_μm": 0, "efficiency_of_an_ideal_solar_cell_0.5_μm_thick_by_direct_absorption_percent": 6.5}, "ground_state": {"method": "r²SCAN+U", "program": "dft", "energy_above_hull_meV_per_atom": 93, "magnetic_order": "ferromagnetic", "kind_of_order_is_decided_in_this_method": false}, "notes_on_the_results": {"notes": ["Every transition is moved up by 1.31 eV, which makes the least direct gap 2.55 eV, as in HSE06. The band gap in HSE06 is 2.52 eV, and without phonons nothing is absorbed between the two.", "The transition across r²SCAN+U's least direct gap, at the zone-boundary point k = (0.5, 0, 0.5), is weak: its Kane energy 2|p|²/m is 0.07 eV, as a mean over polarisations. No transition at that point up to 3.0 eV higher has a mean Kane energy of 1 eV. But absorption is strong just above that gap, so the transition across the least direct gap doesn't describe the edge.", "Some polarisation reaches 1 per μm at 2.55 eV, and each has done so by 4.69 eV. But they don't all reach it at once until 5.36 eV.", "Up to 10 eV, the mean ε₂, smoothed by 0.1 eV, has peaks of 0.30 at 3.1 eV, 0.52 at 3.8 eV and 0.48 at 4.2 eV.", "The mean index rises by 0.6808 from 656 to 486 nm, for an Abbe number of 1.2, which doesn't count, since the crystal absorbs at or near those wavelengths.", "Sunlight (AM1.5G) offers 5.9 mA/cm² above the band gap of 2.52 eV, of which a film 500 nm thick on a mirror, with no reflection at its front, absorbs 3.2. With only the radiative loss of a perfect absorber with that gap, a film's efficiency would be 6.5%. That is as uncertain as the absorption near the edge.", "The shift exceeds the gap that it corrects, so the strength of the absorption near the edge is uncertain. Where that absorption is strong, the index is uncertain too, even at long wavelengths. In a magnet one shift for all transitions is crude, and those within an ion's own shell, which colour many such crystals, are missing.", "The remaining notes are on the crystal's structure and ground state.", "The magnetic order is undecided, since the lowest states are too close to rank with confidence."]}, "run_times": {"this_property": ["HSE06 single point with band energies (23 atoms, 32 k-points, bands at 6 k-points, spin-polarised): 1.7 min on 16 vCPUs (AMD EPYC).", "r²SCAN+U single point with independent-particle optics (23 atoms, 192 k-points, 168 bands, k·p interpolation between the k-points, spin-polarised): 3.1 min on 16 vCPUs (AMD EPYC).", "r²SCAN+U single point with independent-particle optics (23 atoms, 192 k-points, 1 k-point for the optics, 50 empty bands, spin-polarised): 2.8 min on 16 vCPUs (AMD EPYC).", "Together these used 2.0 vCPU-hours."]}}